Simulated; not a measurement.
{"formula": "C8H12NNaO10", "space_group": "P-1", "property": "effective masses", "method": {"name": "r²SCAN+rVV10 without spin–orbit coupling or phonons, as the bare bands' conductivity masses, averaged over each edge's carriers at 300 K", "program": "The DFT code and BoltzTraP2 26.3.1"}, "notes": ["A carrier's mass is the harmonic mean over directions.", "The distance to the next band is the least at one k-point, among the states within 0.1 eV of the edge.", "A density-of-states mass gives the effective density of states at 300 K, and can lie under the conductivity mass where a band isn't parabolic.", "Values are capped at 50 mₑ. A heavier mass is only rough, and the interpolation's noise can make it far too light.", "Coordinates of k are in the reciprocal axes of the conventional cell.", "The remaining notes are on the crystal's structure and ground state.", "The gap in r²SCAN+rVV10 is typically 20 to 30% too narrow, by our tests."], "caution": "Some of these results are doubtful; see the notes after them.", "values": {"electron_mass_mₑ": 6.8, "electron_masses_by_direction_mₑ": {"at 3° from [1−10]": 3.1, "at 2° from [110]": 8.5, "normal to the ab plane": "over 50"}, "electron_density_of_states_mass_mₑ": 5.8, "effective_density_of_conduction_states_at_300_K_per_cm3": 3.5e+20, "conduction_bottom_at": "zone-boundary point k = (0.5, 0, 0.5)", "distance_to_the_next_conduction_band_eV": 0.16, "hole_mass_mₑ": 18, "hole_masses_by_direction_mₑ": {"at 3° from a": 7.0, "at 11° from the normal to the ab plane": "over 50", "at 18° from b": "over 50"}, "hole_density_of_states_mass_mₑ": 11, "effective_density_of_valence_states_at_300_K_per_cm3": 9.4e+20, "valence_top_at": "zone-boundary point k = (0, 0.5, 0.5)", "distance_to_the_next_valence_band_eV": 0.03}, "structure": {"cell": {"a": 6.751, "b": 7.431, "c": 12.684, "alpha": 77.03, "beta": 82.96, "gamma": 74.89}, "sites": [["Na", "2i", 0.2466, 0.0151, 0.4901], ["C", "2i", 0.1373, 0.8833, 0.7859], ["C", "2i", 0.1596, 0.6997, 0.9776], ["C", "2i", 0.2015, 0.7023, 0.8666], ["C", "2i", 0.2083, 0.5312, 0.0536], ["C", "2i", 0.2877, 0.3608, 0.0195], ["C", "2i", 0.2995, 0.5336, 0.8309], ["C", "2i", 0.3321, 0.3657, 0.9092], ["C", "2i", 0.3617, 0.5305, 0.7126], ["O", "2i", -0.0002, 0.0143, 0.8285], ["O", "2i", 0.0716, 0.7806, 0.4929], ["O", "2i", 0.0865, 0.6584, 0.3032], ["O", "2i", 0.2047, 0.9056, 0.6914], ["O", "2i", 0.2426, 0.4878, 0.659], ["O", "2i", 0.2822, 0.1529, 0.2977], ["O", "2i", 0.355, 0.046, 0.9285], ["O", "2i", 0.4382, 0.2182, 0.5246], ["O", "2i", 0.4691, 0.8196, 0.2066], ["O", "2i", 0.4687, 0.4322, 0.3228], ["N", "2i", 0.4116, 0.1845, 0.8751], ["H", "2i", 0.018, 0.4155, 0.6891], ["H", "2i", 0.0355, 0.863, 0.2265], ["H", "2i", 0.0802, 0.7308, 0.4271], ["H", "2i", 0.0873, 0.8318, 1.0039], ["H", "2i", 0.133, 0.6735, 0.5481], ["H", "2i", 0.1774, 0.5314, 0.1393], ["H", "2i", 0.2246, 0.5735, 0.3029], ["H", "2i", 0.3171, 0.226, 0.0765], ["H", "2i", 0.3605, 0.0493, 0.2637], ["H", "2i", 0.375, 0.2345, 0.2952], ["H", "2i", 0.3835, 0.2951, 0.579], ["H", "2i", 0.4494, 0.3118, 0.4575]], "relaxed_in": "r²SCAN+rVV10", "starting_structure": "a measured one from the Crystallography Open Database"}, "ground_state": {"method": "r²SCAN+rVV10", "program": "dft", "energy_above_hull_meV_per_atom": 221, "magnetic_order": "none"}, "notes_on_the_results": {"notes": ["Electrons, whose edge lies at the zone-boundary point k = (0.5, 0, 0.5): 3.11 mₑ at 3° from [1−10], 8.53 at 2° from [110] and 360 normal to the ab plane, with a harmonic mean of 6.79. Their density-of-states mass, with all bands and valleys, is 5.80 mₑ. At the edge's own wavevector, the next band lies 0.31 eV higher. Among the states within 0.1 eV of the edge, that vertical distance falls to about 0.16 eV.", "Holes, whose edge lies at the zone-boundary point k = (0, 0.5, 0.5): 6.99 mₑ at 3° from a, 61 at 11° from the normal to the ab plane and 340 at 18° from b, with a harmonic mean of 18.5. Their density-of-states mass, with all bands and valleys, is 11.2 mₑ. At the edge's own wavevector, the next band lies 0.16 eV lower. Among the states within 0.1 eV of the edge, that vertical distance falls to about 0.03 eV.", "The remaining notes are on the crystal's structure and ground state.", "Its volume ends 5% smaller than in the measured structure from which it began. The calculation leaves out thermal and zero-point expansion."], "on_the_method": {"known_error": "We have no test on bands as narrow as its electrons' and holes', whose masses depend strongly on the functional, and whose real carriers often hop as small polarons."}}, "run_times": {"this_property": ["r²SCAN+rVV10 single point with band energies, 5 runs (64 atoms, 18 k-points): from 9 s (bands at 1 k-point) to 65 s (bands at 320 k-points) on 16 vCPUs (AMD EPYC), summing to 3.3 min.", "BoltzTraP2, band interpolation and Boltzmann transport (64 atoms, 9 bands, 288 irreducible k-points): 4 s on 4 vCPUs (AMD EPYC).", "Together these used 53 vCPU-minutes."]}}